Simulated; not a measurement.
{"formula": "Sn2OF2", "space_group": "C2/m", "property": "dielectric response", "method": {"name": "r²SCAN perturbation theory for the field, and r²SCAN+rVV10 finite displacements for the vibrations, at 0 K", "program": "dft", "known_error": "In our tests against measurements, in r²SCAN, electronic permittivities of main-group and closed-shell compounds were typically 4% too high (65 crystals), and static ones under 20 were 4% off (85, mostly measured at room temperature)."}, "notes": ["The indices and the reflectance, at normal incidence, hold well below the gap and above the vibrations, and the polarisability is by Clausius and Mossotti's relation. A single permittivity is a mean over directions, and the single index and the reflectance follow from the mean electronic permittivity. The principal indices are listed lowest first, and the birefringence is their spread.", "Tensors have x along a and y in the plane of a and b, and a Born tensor is that of the atom at its site's listed position, with a row for each direction of the field. An element's sites are numbered in the structure's order.", "The listed frequencies are harmonic, at Γ and transverse, with each degenerate set given once. Stability away from Γ wasn't calculated.", "The values leave out spin–orbit coupling.", "The remaining notes are on the crystal's structure and ground state.", "The gap in r²SCAN+rVV10 is typically 20 to 30% too narrow, by our tests."], "caution": "The crystal's structure or ground state is in some doubt; see the notes after the results.", "values": {"static_permittivity": 17.3, "electronic_permittivity": 4.52, "ionic_permittivity": 12.8, "refractive_index": 2.13, "principal_refractive_indices": [2.04, 2.11, 2.226], "birefringence": 0.187, "reflectance_below_the_gap": 0.13, "electronic_polarisability_Å3_per_formula_unit": 11.6, "static_permittivity_tensor": [[19.4, 0, -7.9], [0, 15.9, 0], [-7.9, 0, 16.7]], "electronic_permittivity_tensor": [[4.35, 0, 0.34], [0, 4.45, 0], [0.34, 0, 4.77]], "born_charges_e": [{"site": "Sn1", "mean": 2.84, "tensor": [[2.93, 0, -0.51], [0, 3.11, 0], [-0.65, 0, 2.48]]}, {"site": "Sn2", "mean": 3.03, "tensor": [[3.21, 0, 0.25], [0, 3.07, 0], [0.58, 0, 2.8]]}, {"site": "O", "mean": -2.43, "tensor": [[-2.33, 0, -1.46], [0, -2.65, 0], [-1.89, 0, -2.32]]}, {"site": "F", "mean": -1.72, "tensor": [[-1.9, 0.58, 0.86], [0.62, -1.76, -0.38], [0.98, -0.39, -1.48]]}], "infrared_active_frequencies_cm-1": [90, 95, 116, 118, 137, 160, 195, 262, 317, 329, 497, 529], "permittivity_that_each_adds": [0.0, 3.99, 2.77, 2.72, 0.28, 0.43, 0.19, 0.11, 0.33, 0.86, 0.42, 0.72], "other_optical_frequencies_cm-1": [44, 68, 81, 100, 119, 127, 143, 180, 208, 237, 274, 306, 352, 431, 638], "highest_polar_longitudinal_frequency_cm-1": 639}, "structure": {"cell": {"a": 9.216, "b": 7.872, "c": 5.013, "beta": 97.35}, "sites": [["Sn", "4g", 0, 0.2083, 0], ["Sn", "4i", 0.288, 0, 0.4861], ["O", "4i", 0.1071, 0, 0.1987], ["F", "8j", 0.1768, 0.1816, 0.7046]], "relaxed_in": "r²SCAN+rVV10", "starting_structure": "a measured one from the Crystallography Open Database"}, "ground_state": {"method": "r²SCAN+rVV10", "program": "dft", "energy_above_hull_meV_per_atom": 12, "magnetic_order": "none"}, "notes_on_the_results": {"notes": ["Of the 12.8 that the ions add to the mean permittivity, 3.99 comes from the vibration at 95 cm⁻¹ (kinetic energy 57% Sn and 41% F), 2.77 from that at 116 cm⁻¹ (79% F and 21% Sn) and 2.72 from that at 118 cm⁻¹ (70% F, 17% Sn and 13% O). The polar vibrations' mean frequency, weighted by what each adds and taken over inverse squares, is 120 cm⁻¹.", "The lowest optical vibration's kinetic energy is 91% Sn, and the highest one's 96% O.", "The structure's symmetry forbids piezoelectricity.", "The remaining notes are on the crystal's structure and ground state.", "Learned potentials relaxed some other structures of this formula and put them higher, and DFT didn't calculate them, so one may still be lower."]}, "run_times": {"this_property": ["r²SCAN+rVV10 finite-difference Γ-point phonons with their ground state (10 atoms, 90 k-points): 52 s on 16 vCPUs (AMD EPYC).", "r²SCAN DFPT permittivity and Born charges with their ground state (10 atoms, 90 k-points, further k-points of its own for the field's response): 19 s on 16 vCPUs (AMD EPYC).", "Together these used 19 vCPU-minutes."]}}